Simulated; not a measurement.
{"formula": "RbLiHgBr4", "space_group": "P2_1/m", "property": "Bader charges", "method": {"name": "r²SCAN+rVV10, with Bader's analysis of the density", "program": "our DFT code", "known_error": "In our tests on over 100 crystals, our DFT code's and VASP's mean charges of an element differed by 0.01 e in the median, and by about 0.3 e at most, in perchlorates, where our DFT code's match a calculation with all the electrons."}, "notes": ["Sites are numbered by element in the order of the structure's list, and are given only where an element's atoms differ by 0.05 e or more.", "A Bader charge is not an oxidation state: in a salt it's usually smaller, and in an alloy it also counts how the atoms share the space.", "Our own script averages the atoms' charges, and gives any maximum of the density on a bond between two like atoms of a non-metal or metalloid to those atoms.", "The values leave out spin–orbit coupling.", "The remaining notes are on the crystal's structure and ground state.", "The gap of a halide in r²SCAN+rVV10 is typically 25 to 35% too narrow, by our tests."], "values": {"mean_charges_e": {"Rb": 0.86, "Li": 0.89, "Hg": 0.71, "Br": -0.62}, "charges_of_unlike_sites_e": {"Br1": -0.52, "Br2": -0.76, "Br3": -0.59}, "mean_basin_volumes_Å3": {"Rb": 29.4, "Li": 3.7, "Hg": 23.7, "Br": 38.9}}, "structure": {"cell": {"a": 6.491, "b": 7.392, "c": 9.095, "beta": 102.82}, "sites": [["Rb", "2e", 0.2175, 0.25, 0.0644], ["Li", "2e", 0.3389, 0.25, 0.6867], ["Hg", "2e", 0.8167, 0.25, 0.6094], ["Br", "2e", 0.4488, 0.25, 0.4399], ["Br", "2e", 0.6586, 0.25, 0.8931], ["Br", "4f", 0.0942, -0.0063, 0.7171]], "relaxed_in": "r²SCAN+rVV10", "starting_structure": "a calculated one from the Alexandria database"}, "ground_state": {"method": "r²SCAN+rVV10", "program": "our DFT code", "energy_above_hull_meV_per_atom": 40, "magnetic_order": "none"}, "run_times": {"this_property": ["Our DFT code, r²SCAN+rVV10 single point with Bader charges (14 atoms, 90 k-points): 19 s on 16 vCPUs (Intel Xeon)."]}}